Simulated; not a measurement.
{"series": "dissociative adsorption, as the reaction changes (crystal: Si; face: (001)-2×1; cover of the other sites: H; a guest atom: with one Sb atom in the nearest like top site that isn't bonded to the site; at the two atoms of one dimer (bare Si and bare Si))", "what_changes": "the reaction", "about": "These values are gathered from the members' own records, and the series may have further members that aren't given here. A pair of members is compared in the methods that have both. The methods disagree on it if two put it in opposite orders, each by more than any stated margin, and it's otherwise too close to tell if one is within that margin. Signs are counted likewise. A percentage is null where the mean size is within the margin. Agreement between methods doesn't show that they're right.", "quantities": [{"quantity": "the barrier from the lowest earlier minimum on the surface to the saddle, in eV", "methods_and_checks": ["Plane-wave PAW DFT on slabs in the DFT code, with no zero-point terms. A learned potential proposed the structures, r²SCAN+rVV10 converged them, and any other method is a single point on those. This sort of step missed our check against measurements. Against 3 measured activation energies of hydrides' and HCl's sticking on Si(001) and Ge(001), with zero-point terms added and the lowest of our mechanisms for each, r²SCAN+rVV10 was off by 0.33 eV on average (98% of their mean size), and too low in each. On the same structures the error was 0.26 eV (77%) in HSE06-D3(BJ), 0.21 eV (62%) in rev-vdW-DF2, 0.19 eV (57%) in RPBE. An apparent activation energy of sticking is only a rough measure of the saddle's energy from the gas. RPBE has no dispersion term, so can put a state that dispersion binds, as it does a large adsorbed molecule, far too high. The methods' agreement is therefore also counted without it."], "members": [{"member": "B₂H₆(g) → BH₃* + BH₃(g)", "note": "Only a part of the step has a saddle."}, {"member": "Ge₂H₆(g) → GeH₃* + GeH₃*", "note": "No path was found."}, {"member": "SiHCl₃(g) → SiHCl₂* + Cl*", "r²SCAN+rVV10": 0.18, "HSE06-D3(BJ)": 0.13, "rev-vdW-DF2": 0.2, "RPBE": 0.29}, {"member": "SiH₂Cl₂(g) → SiH₂Cl* + Cl*", "r²SCAN+rVV10": 0.05, "HSE06-D3(BJ)": 0.01, "rev-vdW-DF2": 0.08, "RPBE": 0.09}, {"member": "Si₂H₆(g) → SiH₃* + SiH₃*", "r²SCAN+rVV10": 0.53, "HSE06-D3(BJ)": 0.59, "rev-vdW-DF2": 0.52, "RPBE": 0.53}], "agreement": {"margin": 0.03, "all methods but RPBE": {"on_each_member's_sign": {"agree": 2, "disagree": 0, "too_close_to_tell": 1}, "on_each_pair's_order": {"agree": 3, "disagree": 0}}, "all methods": {"on_each_member's_sign": {"agree": 2, "disagree": 0, "too_close_to_tell": 1}, "on_each_pair's_order": {"agree": 3, "disagree": 0}}, "HSE06-D3(BJ) against r²SCAN+rVV10": {"on_each_member's_sign": {"agree": 2, "disagree": 0, "too_close_to_tell": 1}, "on_each_pair's_order": {"agree": 3, "disagree": 0}, "mean_difference": -0.01, "mean_absolute_difference_as_percent_of_the_mean_size": 19.7, "mean_absolute_difference_in_changes_between_members_as_percent_of_their_mean_size": 22.9}, "rev-vdW-DF2 against r²SCAN+rVV10": {"on_each_member's_sign": {"agree": 3, "disagree": 0}, "on_each_pair's_order": {"agree": 3, "disagree": 0}, "mean_difference": 0.0133, "mean_absolute_difference_as_percent_of_the_mean_size": 7.9, "mean_absolute_difference_in_changes_between_members_as_percent_of_their_mean_size": 8.3}, "RPBE against r²SCAN+rVV10": {"on_each_member's_sign": {"agree": 3, "disagree": 0}, "on_each_pair's_order": {"agree": 3, "disagree": 0}, "mean_difference": 0.05, "mean_absolute_difference_as_percent_of_the_mean_size": 19.7, "mean_absolute_difference_in_changes_between_members_as_percent_of_their_mean_size": 22.9}}}, {"quantity": "the largest rise on the whole way from the reactants to the products, any desorption included, in eV", "methods_and_checks": ["Plane-wave PAW DFT on slabs in the DFT code, with no zero-point terms. A learned potential proposed the structures, r²SCAN+rVV10 converged them, and any other method is a single point on those. This sort of step missed our check against measurements. Against 3 measured activation energies of hydrides' and HCl's sticking on Si(001) and Ge(001), with zero-point terms added and the lowest of our mechanisms for each, r²SCAN+rVV10 was off by 0.33 eV on average (98% of their mean size), and too low in each. On the same structures the error was 0.26 eV (77%) in HSE06-D3(BJ), 0.21 eV (62%) in rev-vdW-DF2, 0.19 eV (57%) in RPBE. An apparent activation energy of sticking is only a rough measure of the saddle's energy from the gas. RPBE has no dispersion term, so can put a state that dispersion binds, as it does a large adsorbed molecule, far too high. The methods' agreement is therefore also counted without it."], "members": [{"member": "B₂H₆(g) → BH₃* + BH₃(g)", "r²SCAN+rVV10": 0.59, "HSE06-D3(BJ)": 0.64, "rev-vdW-DF2": 0.56, "RPBE": 0.33}, {"member": "Ge₂H₆(g) → GeH₃* + GeH₃*", "note": "No path was found."}, {"member": "SiHCl₃(g) → SiHCl₂* + Cl*", "r²SCAN+rVV10": 0.18, "HSE06-D3(BJ)": 0.13, "rev-vdW-DF2": 0.2, "RPBE": 0.42}, {"member": "SiH₂Cl₂(g) → SiH₂Cl* + Cl*", "r²SCAN+rVV10": 0.05, "HSE06-D3(BJ)": 0.01, "rev-vdW-DF2": 0.08, "RPBE": 0.19}, {"member": "Si₂H₆(g) → SiH₃* + SiH₃*", "r²SCAN+rVV10": 0.53, "HSE06-D3(BJ)": 0.59, "rev-vdW-DF2": 0.52, "RPBE": 0.65}], "agreement": {"margin": 0.03, "all methods but RPBE": {"on_each_member's_sign": {"agree": 3, "disagree": 0, "too_close_to_tell": 1}, "on_each_pair's_order": {"agree": 6, "disagree": 0}}, "all methods": {"on_each_member's_sign": {"agree": 3, "disagree": 0, "too_close_to_tell": 1}, "on_each_pair's_order": {"agree": 4, "disagree": 2}}, "HSE06-D3(BJ) against r²SCAN+rVV10": {"on_each_member's_sign": {"agree": 3, "disagree": 0, "too_close_to_tell": 1}, "on_each_pair's_order": {"agree": 6, "disagree": 0}, "mean_difference": 0.005, "mean_absolute_difference_as_percent_of_the_mean_size": 14.8, "mean_absolute_difference_in_changes_between_members_as_percent_of_their_mean_size": 21.3}, "rev-vdW-DF2 against r²SCAN+rVV10": {"on_each_member's_sign": {"agree": 4, "disagree": 0}, "on_each_pair's_order": {"agree": 6, "disagree": 0}, "mean_difference": 0.0025, "mean_absolute_difference_as_percent_of_the_mean_size": 6.7, "mean_absolute_difference_in_changes_between_members_as_percent_of_their_mean_size": 10.7}, "RPBE against r²SCAN+rVV10": {"on_each_member's_sign": {"agree": 4, "disagree": 0}, "on_each_pair's_order": {"agree": 4, "disagree": 2}, "mean_difference": 0.06, "mean_absolute_difference_as_percent_of_the_mean_size": 56.3, "mean_absolute_difference_in_changes_between_members_as_percent_of_their_mean_size": 77.2}}}, {"quantity": "the saddle's energy from the gas, in eV", "methods_and_checks": ["Plane-wave PAW DFT on slabs in the DFT code, with no zero-point terms. A learned potential proposed the structures, r²SCAN+rVV10 converged them, and any other method is a single point on those. This sort of step missed our check against measurements. Against 3 measured activation energies of hydrides' and HCl's sticking on Si(001) and Ge(001), with zero-point terms added and the lowest of our mechanisms for each, r²SCAN+rVV10 was off by 0.33 eV on average (98% of their mean size), and too low in each. On the same structures the error was 0.26 eV (77%) in HSE06-D3(BJ), 0.21 eV (62%) in rev-vdW-DF2, 0.19 eV (57%) in RPBE. An apparent activation energy of sticking is only a rough measure of the saddle's energy from the gas. RPBE has no dispersion term, so can put a state that dispersion binds, as it does a large adsorbed molecule, far too high. The methods' agreement is therefore also counted without it."], "members": [{"member": "B₂H₆(g) → BH₃* + BH₃(g)", "note": "Only a part of the step has a saddle."}, {"member": "Ge₂H₆(g) → GeH₃* + GeH₃*", "note": "No path was found."}, {"member": "SiHCl₃(g) → SiHCl₂* + Cl*", "r²SCAN+rVV10": -0.21, "HSE06-D3(BJ)": -0.42, "rev-vdW-DF2": -0.21, "RPBE": 0.42}, {"member": "SiH₂Cl₂(g) → SiH₂Cl* + Cl*", "r²SCAN+rVV10": -0.37, "HSE06-D3(BJ)": -0.55, "rev-vdW-DF2": -0.34, "RPBE": 0.19}, {"member": "Si₂H₆(g) → SiH₃* + SiH₃*", "r²SCAN+rVV10": 0.04, "HSE06-D3(BJ)": -0.09, "rev-vdW-DF2": 0.07, "RPBE": 0.65}], "agreement": {"margin": 0.03, "all methods but RPBE": {"on_each_member's_sign": {"agree": 2, "disagree": 1}, "on_each_pair's_order": {"agree": 3, "disagree": 0}}, "all methods": {"on_each_member's_sign": {"agree": 0, "disagree": 3}, "on_each_pair's_order": {"agree": 3, "disagree": 0}}, "HSE06-D3(BJ) against r²SCAN+rVV10": {"on_each_member's_sign": {"agree": 2, "disagree": 1}, "on_each_pair's_order": {"agree": 3, "disagree": 0}, "mean_difference": -0.173, "mean_absolute_difference_as_percent_of_the_mean_size": 83.9, "mean_absolute_difference_in_changes_between_members_as_percent_of_their_mean_size": 19.5}, "rev-vdW-DF2 against r²SCAN+rVV10": {"on_each_member's_sign": {"agree": 3, "disagree": 0}, "on_each_pair's_order": {"agree": 3, "disagree": 0}, "mean_difference": 0.02, "mean_absolute_difference_as_percent_of_the_mean_size": 9.7, "mean_absolute_difference_in_changes_between_members_as_percent_of_their_mean_size": 7.3}, "RPBE against r²SCAN+rVV10": {"on_each_member's_sign": {"agree": 1, "disagree": 2}, "on_each_pair's_order": {"agree": 3, "disagree": 0}, "mean_difference": 0.6, "mean_absolute_difference_as_percent_of_the_mean_size": 290.3, "mean_absolute_difference_in_changes_between_members_as_percent_of_their_mean_size": 17.1}}}, {"quantity": "the adsorption energy, in eV", "methods_and_checks": ["Plane-wave PAW DFT on slabs in the DFT code, with no zero-point terms. A learned potential proposed the structures, r²SCAN+rVV10 converged them, and any other method is a single point on those. This sort of step missed our check against measurements. Against 3 measured activation energies of hydrides' and HCl's sticking on Si(001) and Ge(001), with zero-point terms added and the lowest of our mechanisms for each, r²SCAN+rVV10 was off by 0.33 eV on average (98% of their mean size), and too low in each. On the same structures the error was 0.26 eV (77%) in HSE06-D3(BJ), 0.21 eV (62%) in rev-vdW-DF2, 0.19 eV (57%) in RPBE. An apparent activation energy of sticking is only a rough measure of the saddle's energy from the gas. RPBE has no dispersion term, so can put a state that dispersion binds, as it does a large adsorbed molecule, far too high. The methods' agreement is therefore also counted without it."], "members": [{"member": "B₂H₆(g) → BH₃* + BH₃(g)", "r²SCAN+rVV10": -0.3, "HSE06-D3(BJ)": -0.38, "rev-vdW-DF2": -0.29, "RPBE": 0.09}, {"member": "Ge₂H₆(g) → GeH₃* + GeH₃*", "r²SCAN+rVV10": -0.55, "HSE06-D3(BJ)": -0.74, "rev-vdW-DF2": -0.54, "RPBE": 0.14}, {"member": "SiHCl₃(g) → SiHCl₂* + Cl*", "r²SCAN+rVV10": -0.39, "HSE06-D3(BJ)": -0.55, "rev-vdW-DF2": -0.4, "RPBE": 0.13}, {"member": "SiH₂Cl₂(g) → SiH₂Cl* + Cl*", "r²SCAN+rVV10": -0.41, "HSE06-D3(BJ)": -0.56, "rev-vdW-DF2": -0.42, "RPBE": 0.1}, {"member": "Si₂H₆(g) → SiH₃* + SiH₃*", "r²SCAN+rVV10": -0.49, "HSE06-D3(BJ)": -0.68, "rev-vdW-DF2": -0.46, "RPBE": 0.12}], "agreement": {"margin": 0.03, "all methods but RPBE": {"on_each_member's_sign": {"agree": 5, "disagree": 0}, "on_each_pair's_order": {"agree": 9, "disagree": 0, "too_close_to_tell": 1}}, "all methods": {"on_each_member's_sign": {"agree": 0, "disagree": 5}, "on_each_pair's_order": {"agree": 0, "disagree": 3, "too_close_to_tell": 7}}, "HSE06-D3(BJ) against r²SCAN+rVV10": {"on_each_member's_sign": {"agree": 5, "disagree": 0}, "on_each_pair's_order": {"agree": 9, "disagree": 0, "too_close_to_tell": 1}, "mean_difference": -0.154, "mean_absolute_difference_as_percent_of_the_mean_size": 36.0, "mean_absolute_difference_in_changes_between_members_as_percent_of_their_mean_size": 43.3}, "rev-vdW-DF2 against r²SCAN+rVV10": {"on_each_member's_sign": {"agree": 5, "disagree": 0}, "on_each_pair's_order": {"agree": 9, "disagree": 0, "too_close_to_tell": 1}, "mean_difference": 0.006, "mean_absolute_difference_as_percent_of_the_mean_size": 3.3, "mean_absolute_difference_in_changes_between_members_as_percent_of_their_mean_size": 16.7}, "RPBE against r²SCAN+rVV10": {"on_each_member's_sign": {"agree": 0, "disagree": 5}, "on_each_pair's_order": {"agree": 0, "disagree": 3, "too_close_to_tell": 7}, "mean_difference": 0.544, "mean_absolute_difference_as_percent_of_the_mean_size": 127.1, "mean_absolute_difference_in_changes_between_members_as_percent_of_their_mean_size": 116.7}}}, {"quantity": "the reaction energy, in eV", "methods_and_checks": ["Plane-wave PAW DFT on slabs in the DFT code, with no zero-point terms. A learned potential proposed the structures, r²SCAN+rVV10 converged them, and any other method is a single point on those. This sort of step missed our check against measurements. Against 3 measured activation energies of hydrides' and HCl's sticking on Si(001) and Ge(001), with zero-point terms added and the lowest of our mechanisms for each, r²SCAN+rVV10 was off by 0.33 eV on average (98% of their mean size), and too low in each. On the same structures the error was 0.26 eV (77%) in HSE06-D3(BJ), 0.21 eV (62%) in rev-vdW-DF2, 0.19 eV (57%) in RPBE. An apparent activation energy of sticking is only a rough measure of the saddle's energy from the gas. RPBE has no dispersion term, so can put a state that dispersion binds, as it does a large adsorbed molecule, far too high. The methods' agreement is therefore also counted without it."], "members": [{"member": "B₂H₆(g) → BH₃* + BH₃(g)", "r²SCAN+rVV10": -0.15, "HSE06-D3(BJ)": -0.1, "rev-vdW-DF2": -0.04, "RPBE": 0.16}, {"member": "Ge₂H₆(g) → GeH₃* + GeH₃*", "r²SCAN+rVV10": -2.7, "HSE06-D3(BJ)": -2.91, "rev-vdW-DF2": -2.49, "RPBE": -1.86}, {"member": "SiHCl₃(g) → SiHCl₂* + Cl*", "r²SCAN+rVV10": -2.49, "HSE06-D3(BJ)": -2.73, "rev-vdW-DF2": -2.35, "RPBE": -1.51}, {"member": "SiH₂Cl₂(g) → SiH₂Cl* + Cl*", "r²SCAN+rVV10": -2.43, "HSE06-D3(BJ)": -2.61, "rev-vdW-DF2": -2.27, "RPBE": -1.68}, {"member": "Si₂H₆(g) → SiH₃* + SiH₃*", "r²SCAN+rVV10": -2.7, "HSE06-D3(BJ)": -2.89, "rev-vdW-DF2": -2.51, "RPBE": -1.89}], "agreement": {"margin": 0.03, "all methods but RPBE": {"on_each_member's_sign": {"agree": 5, "disagree": 0}, "on_each_pair's_order": {"agree": 9, "disagree": 0, "too_close_to_tell": 1}}, "all methods": {"on_each_member's_sign": {"agree": 4, "disagree": 1}, "on_each_pair's_order": {"agree": 8, "disagree": 1, "too_close_to_tell": 1}}, "HSE06-D3(BJ) against r²SCAN+rVV10": {"on_each_member's_sign": {"agree": 5, "disagree": 0}, "on_each_pair's_order": {"agree": 9, "disagree": 0, "too_close_to_tell": 1}, "mean_difference": -0.154, "mean_absolute_difference_as_percent_of_the_mean_size": 8.3, "mean_absolute_difference_in_changes_between_members_as_percent_of_their_mean_size": 11.4}, "rev-vdW-DF2 against r²SCAN+rVV10": {"on_each_member's_sign": {"agree": 5, "disagree": 0}, "on_each_pair's_order": {"agree": 9, "disagree": 0, "too_close_to_tell": 1}, "mean_difference": 0.162, "mean_absolute_difference_as_percent_of_the_mean_size": 7.7, "mean_absolute_difference_in_changes_between_members_as_percent_of_their_mean_size": 4.7}, "RPBE against r²SCAN+rVV10": {"on_each_member's_sign": {"agree": 4, "disagree": 1}, "on_each_pair's_order": {"agree": 8, "disagree": 1, "too_close_to_tell": 1}, "mean_difference": 0.738, "mean_absolute_difference_as_percent_of_the_mean_size": 35.2, "mean_absolute_difference_in_changes_between_members_as_percent_of_their_mean_size": 26.6}}}]}